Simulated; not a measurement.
{"formula": "PdPtF6", "space_group": "P2_1/c", "property": "effective masses", "method": {"name": "r²SCAN without spin–orbit coupling or phonons, as the bare bands' conductivity masses, averaged over each edge's carriers at 300 K", "program": "The DFT code and BoltzTraP2 26.3.1", "known_error": "We have no test on magnets or on bands as narrow as its holes', whose masses depend strongly on the functional, and whose real carriers often hop as small polarons."}, "notes": ["A carrier's mass is the harmonic mean over directions.", "The distance to the next band is the least at one k-point, among the states within 0.1 eV of the edge.", "A density-of-states mass is that of one band with both spins which would hold as many carriers.", "Spin–orbit coupling on its heavy atoms can change the masses markedly.", "The moments are held in their order, which a real crystal may have lost at 300 K. Another order, even of nearly the same energy, can halve or double a heavy mass.", "Coordinates of k are in the reciprocal axes of the conventional cell.", "The remaining notes are on the crystal's structure and ground state.", "r²SCAN can choose the wrong magnetic order, or give one to a crystal that really has none."], "caution": "Some of these results are doubtful; see the notes after them.", "values": {"electron_mass_mₑ": 3.0, "electron_masses_by_direction_mₑ": {"normal to the ab plane": 1.9, "along a": 3.6, "along b": 4.7}, "electron_density_of_states_mass_mₑ": 4.4, "effective_density_of_conduction_states_at_300_K_per_cm3": 2.3e+20, "conduction_bottom_at": "zone-boundary point k = (0.5, 0.5, −0.5)", "distance_to_the_next_conduction_band_of_its_spin_eV": 0.0, "distance_to_the_conduction_bottom_of_the_other_spin_eV": 0.9, "hole_mass_mₑ": 3.6, "hole_masses_by_direction_mₑ": {"along b": 2.8, "at 12° from a": 3.0, "at 12° from the normal to the ab plane": 6.6}, "hole_density_of_states_mass_mₑ": 2.2, "effective_density_of_valence_states_at_300_K_per_cm3": 8.3e+19, "valence_top_at": "Γ", "distance_to_the_next_valence_band_of_its_spin_eV": 0.0, "distance_to_the_valence_top_of_the_other_spin_eV": 0.18}, "structure": {"cell": {"a": 5.101, "b": 5.581, "c": 9.1, "beta": 123.21}, "sites": [["Pd", "2a", 0, 0, 0], ["Pt", "2d", 0.5, 0, 0.5], ["F", "4e", 0.1112, 0.165, 0.4284], ["F", "4e", 0.2836, 0.6931, 0.4306], ["F", "4e", 0.4106, 0.0458, 0.2642]], "relaxed_in": "r²SCAN", "starting_structure": "a calculated one from the Alexandria database"}, "ground_state": {"method": "r²SCAN", "program": "dft", "energy_above_hull_meV_per_atom": 11, "magnetic_order": "ferromagnetic"}, "notes_on_the_results": {"notes": ["Two bands of one spin meet at the conduction bottom, to within 5 meV.", "The gap of these bands, 1.46 eV, is well under HSE06's, 3.07, so their edges may be other states than the real ones, or have other shapes.", "The remaining notes are on the crystal's structure and ground state.", "The crystal lies 11 meV per atom above another structure of this formula, a measured one (COD 1538920) in space group R-3.", "Without a U, the gap in r²SCAN of a compound with moments on an open d shell can be several times too narrow."]}, "run_times": {"this_property": ["r²SCAN single point with band energies, 5 runs (16 atoms, 180 k-points, spin-polarised): from 25 s (bands at 77 k-points) to 38 s (bands at 261 k-points) on 16 vCPUs (AMD EPYC), summing to 2.8 min.", "BoltzTraP2, band interpolation and Boltzmann transport (16 atoms, 12 bands, 595 irreducible k-points): 9 s on 4 vCPUs (Intel Xeon).", "Together these used 45 vCPU-minutes."]}}